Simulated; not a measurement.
{"formula": "Bi2NiScO6", "space_group": "Pc", "property": "refractive index and optical absorption", "method": {"name": "r²SCAN+U by independent particles, moved to HSE06's gap, without excitons, local fields, phonons or spin–orbit coupling", "program": "dft", "known_error": "We have no test on magnets, and in our tests on 54 other crystals with direct gaps over 1.2 eV, it missed the refractive index measured below the gap by 3% on average."}, "notes": ["HSE06 can hold up moments and open a false gap in a compound that is really a metal, as many with one d electron or a mixed valence are.", "The onsets share the error of HSE06's gap. In our tests on 44 magnetic insulators of 3d metals, HSE06 missed the measured gap, mostly an edge of absorption, by 0.7 eV on average, and was usually too wide.", "Coordinates of k are in the reciprocal axes of the conventional cell.", "The remaining notes are on the crystal's structure and ground state.", "In our tests on oxides of divalent Mn or Ni, the gap in r²SCAN with a U was mostly too narrow, by up to 1.8 eV.", "r²SCAN+U can choose the wrong magnetic order, or give one to a crystal that really has none."], "caution": "Some of these results are doubtful; see the notes after them.", "values": {"refractive_index_at_long_wavelengths": 3.0, "electronic_permittivity": 8.98, "refractive_index_at_589_nm": 2.15, "refractive_index_at_589_nm_by_polarisation": {"along b": 2.17, "at 17° from c": 2.09, "at 17° from a": 2.34}, "birefringence_at_long_wavelengths": 0.3, "birefringence_at_589_nm": 0.249, "abbe_number": null, "onset_of_direct_absorption_at_1_per_μm_eV": 1.06, "onset_above_band_gap_eV": 0.02, "onset_of_direct_absorption_at_10_per_μm_eV": 1.13, "direct_absorption_at_589_nm_per_μm": 19, "efficiency_of_an_ideal_solar_cell_0.5_μm_thick_by_direct_absorption_percent": 31.1}, "structure": {"cell": {"a": 5.439, "b": 5.808, "c": 9.57, "beta": 124.55}, "sites": [["Bi", "2a", 0, 0.1926, 0], ["Bi", "2a", 0.4558, 0.2934, 0.4772], ["Ni", "2a", 0.7171, 0.255, 0.2279], ["Sc", "2a", 0.2192, 0.2488, 0.7326], ["O", "2a", 0.0838, 0.0745, 0.269], ["O", "2a", 0.3388, 0.4399, 0.1768], ["O", "2a", 0.4477, 0.0374, 0.6558], ["O", "2a", 0.5966, 0.2895, 0.9811], ["O", "2a", 0.8481, 0.1955, 0.4745], ["O", "2a", 0.9465, 0.4209, 0.7888]], "relaxed_in": "r²SCAN+U (U = 2.4 eV on Ni)", "starting_structure": "a calculated one from the Alexandria database"}, "ground_state": {"method": "r²SCAN+U", "program": "dft", "energy_above_hull_meV_per_atom": 85, "magnetic_order": "antiferromagnetic"}, "notes_on_the_results": {"notes": ["Every transition is moved up by 0.66 eV, which makes the least direct gap 1.06 eV, as in HSE06. That is also its band gap, to within 0.02 eV.", "The transition across r²SCAN+U's least direct gap, at a point near k = (0.42, 0.21, −0.71), is weak: its Kane energy 2|p|²/m is 0.03 eV, as a mean over polarisations. No transition at that point up to 3.0 eV higher has a mean Kane energy of 1 eV. But absorption is strong just above that gap, so the transition across the least direct gap doesn't describe the edge.", "The polarisations' onsets lie close together: their spread, from where one reaches 1 per μm to where all do, is 0.04 eV.", "Up to 8 eV, the mean ε₂, smoothed by 0.1 eV, has peaks of 11 at 1.2 eV, 2.1 at 3.2 eV and 8.2 at 7.0 eV.", "Light of 589 nm lies above the direct gap, so the index there is the real part of a complex one, which we haven't tested and which can change fast with the wavelength. The mean index rises by 0.2718 from 656 to 486 nm, for an Abbe number of 4.1, which doesn't count, since the crystal absorbs at or near those wavelengths.", "Sunlight (AM1.5G) offers 46.1 mA/cm² above the band gap of 1.04 eV, of which a film 500 nm thick on a mirror, with no reflection at its front, absorbs 45.1. With only the radiative loss of a perfect absorber with that gap, a film's efficiency would be 31.1%. That is as uncertain as the absorption near the edge.", "The shift exceeds the gap that it corrects, so the strength of the absorption near the edge is uncertain. Where that absorption is strong, the index is uncertain too, even at long wavelengths. In a magnet one shift for all transitions is crude, and those within an ion's own shell, which colour many such crystals, are missing. If p, d or f levels of Bi form a band edge, spin–orbit coupling mixes them, which can brighten a weak or forbidden transition, though not one that parity forbids.", "The remaining notes are on the crystal's structure and ground state.", "The crystal's relaxation began in space group P2_1/c with 20 atoms in the primitive cell, and didn't keep that symmetry.", "Against the structure on which the magnetic orders were first compared, the lowest one's relaxation shifts atoms by up to 0.21 Å."]}, "run_times": {"this_property": ["HSE06 single point with band energies (20 atoms, 36 k-points, bands at 12 k-points, spin-polarised): 1.8 min on 16 vCPUs (AMD EPYC).", "r²SCAN+U single point with independent-particle optics (20 atoms, 150 k-points, 75-point k-mesh for the optics, 171 bands, k·p interpolation between the k-points, spin-polarised): 2.0 min on 16 vCPUs (AMD EPYC).", "r²SCAN+U single point with independent-particle optics (20 atoms, 150 k-points, 1 k-point for the optics, 44 empty bands, spin-polarised): 2.2 min on 16 vCPUs (AMD EPYC).", "Together these used 96 vCPU-minutes."]}}